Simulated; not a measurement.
{"formula": "HgCd4O5", "space_group": "C2/m", "property": "lattice thermal conductivity", "of": {"temperature_K": 600}, "method": {"name": "the phonons' Boltzmann equation with three-phonon, four-phonon and isotope scattering but none by electrons, and wave-like tunnelling between branches, on forces from r²SCAN", "program": "The DFT code, phono3py 4.13 and FourPhonon 1.3, with our own scripts for the force constants", "known_error": "In our tests near 300 K, some in PBEsol, crystals that were too anharmonic for this method or had imaginary modes came out at 0.3 to 4 times the measured value."}, "notes": ["Hg and Cd are ordered here on sites with like surroundings, over which a real sample may mix them at random. The conductivity is the ordered model's. Scattering by disorder is left out, so the disordered alloy's may be several times lower, above all where it mixes unlike masses.", "In r²SCAN the crystal has no gap, or one of under 0.1 eV. Heat that electrons carry, which is most of a good metal's, is left out, and so is their scattering of phonons. In our test, InAs, InSb and black phosphorus, whose calculated gaps are under 0.1 eV, came within 13% of their measured conductivities. Cu, TiC and θ-TaN came within 15% of the lattice's part in published calculations that have that scattering, but W was 4 times as high. Al was about 2 to 3.5 times as high as published even without it. TiN, HfN, TaC and NbC, which were checked for their high values, were 4 to 9 times as high as published lattice parts.", "An element's sites are numbered in the order in which the structure lists them.", "The supercells' electrons are smeared by 0.2 eV, which weakens any anomaly that comes from the Fermi surface.", "Wavevectors q are in the reciprocal axes of the conventional cell.", "The values leave out spin–orbit coupling."], "caution": "Some of these results are doubtful; see the notes after them.", "structure": {"cell": {"a": 11.124, "b": 3.349, "c": 8.218, "beta": 119.73}, "sites": [["Hg", "2a", 0, 0, 0], ["Cd", "4i", 0.2022, 0, 0.7983], ["Cd", "4i", 0.4023, 0, 0.6011], ["O", "2c", 0, 0, 0.5], ["O", "4i", 0.2018, 0, 0.3059], ["O", "4i", 0.3947, 0, 0.1059]], "relaxed_in": "r²SCAN", "starting_structure": "a calculated one from the Alexandria database"}, "values": {"conductivity_W_per_m_K": null}, "ground_state": {"method": "r²SCAN", "program": "dft", "energy_above_hull_meV_per_atom": 47, "magnetic_order": "none"}, "notes_on_the_results": {"notes": ["The conductivity isn't settled, since in displacements as large as thermal motion's at 600 K the cubic forces are 32.1% of the harmonic ones, and we trust force constants of the lattice at rest only up to 30%. The fitted force constants give no imaginary phonon.", "Its phonons' widths are on average 19.0% of their frequencies, counting none as over 100%, where we trust this perturbation theory only up to 8%. The solution itself came to 1.87 W/(m K), as a mean over directions. That and the figures below may be far off, and count as no values. In our tests, crystals that were too anharmonic mostly came out at 0.4 to 0.9 times their measured conductivities, but CuI at 4 times. The force constants were fitted to the forces in 142 randomly displaced supercells, without the long-range forces of Born charges, which need a gap.", "By direction, the solution came to 1.83 W/(m K) along a, 2.15 along b and 1.74 along c, and its principal values are 1.61, 1.85 and 2.15. The lowest lies 17° from the normal to a and b.", "The heat capacity is 3.03 MJ/(m³ K). In displacements as large as classical thermal motion's, the cubic forces are 32% of the harmonic ones. The strongest bonds set that figure, which says little of a loosely held atom. Over all the modes, most of which carry little heat, the phonons' widths are on average 19.0% of their frequencies. Four-phonon collisions make 20% of the scattering of those that carry the heat.", "Half of the heat is carried by phonons below 48 cm⁻¹, and nine tenths below 245, in a spectrum that reaches 444. Half is carried by free paths of over 6.5 nm, in modes that hold 0.99% of the heat capacity. Half is carried by phonons that are faster than 2.1 km/s, and half by those that live longer than 2.8 ps. These medians follow whichever modes still carry the heat, so more scattering can raise them.", "By frequency, in steps of 50 cm⁻¹ from zero, the shares of the heat are 51, 20, 11, 5, 3 and 5%, with 4% above 300. By branch, counted from the lowest at each wavevector, the first 6 carry 13, 37, 14, 3, 2 and 1%, and the other 24 together 30%.", "These are the 8 modes with the largest shares of the heat on this mesh of 1,050 wavevectors, each with its number of equivalent wavevectors, its frequency, speed and lifetime, and their joint share: branch 2 at q = (0, 1/15, 0), ×2, 15 cm⁻¹, 2.2 km/s, 120 ps, 5.6%; branch 2 at q = (1/5, 1/15, −1/7), ×4, 21 cm⁻¹, 2.2 km/s, 55 ps, 3.8%; branch 2 at q = (1/5, 0, −1/7), ×2, 16 cm⁻¹, 2.3 km/s, 76 ps, 3.2%; branch 3 at q = (1/5, 0, 0), ×2, 32 cm⁻¹, 4.6 km/s, 8.8 ps, 1.6%; branch 2 at q = (1/5, 2/15, −1/7), ×4, 33 cm⁻¹, 2.1 km/s, 31 ps, 1.5%; branch 3 at q = (0, 1/15, 0), ×2, 31 cm⁻¹, 4.5 km/s, 8.5 ps, 1.5%; branch 1 at q = (1/5, 1/15, −1/7), ×4, 21 cm⁻¹, 2.1 km/s, 23 ps, 1.5%; branch 3 at q = (1/5, 0, −1/7), ×2, 31 cm⁻¹, 4.5 km/s, 8.6 ps, 1.4%. The modes nearest Γ also stand for the longer waves that the mesh misses, so their shares, and those of the lowest frequencies, depend on the mesh. The four-phonon rates are sampled at random, so the lifetime and share of a mode that is scattered mostly that way can be far off.", "It would be 19% higher without four-phonon scattering, the same with one isotope of each element, and the same by relaxation times. Tunnelling between modes gives 32% of it, or 0.60 W/(m K), which is left out of the shares of the heat above. Our own correction for the longest sound waves, which phono3py's mesh samples poorly, gives 8% of the conductivity. In grains of 100 nm, whose walls scatter every phonon, it is 1.62 W/(m K), or 87% as much. That includes 0.60 W/(m K) of tunnelling, which was calculated again with the walls' scattering added to the modes' widths. Of the heat in those grains, tunnelling aside, half is carried below 62 cm⁻¹ and nine tenths below 261, and the lowest three branches carry 55%. With tunnelling, the conductivity within such a grain is 1.58 W/(m K) along a, 1.79 along b and 1.53 along c. Tunnelling isn't calculated again for the mean values without four-phonon scattering and with one isotope of each element, but is held at 0.60 W/(m K).", "By the fitted force constants, the lowest optical mode at Γ is 67 cm⁻¹, moving the atoms mostly along b, with 67% of its kinetic energy on Hg and 29% on Cd (26% on Cd2); and the lowest mode of the waves that double the cell, at q = (0, 0, 1/2), is 45 cm⁻¹, moving the atoms mostly along b, with 70% of its kinetic energy on Hg and 25% on Cd (22% on Cd1). A mode can be low because its atoms are heavy, so these shares needn't show which atom is held most loosely.", "At 600 K its phonons are strongly damped. Heat then also shifts their frequencies, which is left out, and can change the value by a third or more.", "A separate calculation of its harmonic spectrum, by frozen waves, found no imaginary mode at its own wavevectors.", "The remaining notes are on the crystal's structure and ground state.", "The ground state's bands, in r²SCAN, touch or overlap only slightly, and that functional can close a real gap.", "Spin–orbit coupling takes the ground state's density of states at the Fermi level from 0.05 to 0.03 per eV per atom."]}, "run_times": {"this_property": ["Drawing of randomly displaced supercells: 1 s on 4 vCPUs (AMD EPYC).", "r²SCAN single point, 146 runs: from 13 s (30 atoms, 45 k-points) to 63 s (50 atoms, 80 k-points) on 16 vCPUs (AMD EPYC), summing to 70 min.", "phono3py and FourPhonon, phonon Boltzmann transport with three-phonon scattering and randomly sampled four-phonon processes, after a fit of force constants to given forces (10 atoms, 1,050 three-phonon q-points): 6.4 min on 16 vCPUs (AMD EPYC).", "Together these used 20 vCPU-hours."]}}